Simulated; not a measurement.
{"formula": "Ba5Cr3O13", "space_group": "P2_1", "property": "band gap", "method": {"name": "HSE06, without phonons or spin–orbit coupling", "program": "dft", "known_error": "In our tests on 44 magnetic insulators of 3d metals, HSE06 missed the measured gap, mostly an edge of absorption, by 0.7 eV on average, and was usually too wide."}, "notes": ["The least direct gap is taken within one spin.", "HSE06's band edges were sought on its k-mesh, at points where the ground state's bands lie at or near their edges, and where its own levels pointed to a narrower gap. So a place that symmetry doesn't fix is usually taken from those bands, and is only rough.", "HSE06 can hold up moments and open a false gap in a compound that is really a metal, as many with one d electron or a mixed valence are.", "Coordinates of k are in the reciprocal axes of the conventional cell.", "The remaining notes are on the crystal's structure and ground state.", "r²SCAN+U can choose the wrong magnetic order, or give one to a crystal that really has none."], "caution": "The crystal's structure or ground state is in some doubt; see the notes after the results.", "values": {"band_gap_eV": 1.68, "gap_type": "indirect, but nearly direct", "valence_top_at": "near k = (0, 0.22, 0.5)", "conduction_bottom_at": "near k = (0.5, 0.33, −0.5)", "least_direct_gap_eV": 1.7, "least_direct_gap_at": "near k = (0.14, 0.28, −0.41)", "sizes_of_the_largest_moments_within_atomic_spheres_μB": {"Cr": 0.77}}, "structure": {"cell": {"a": 10.383, "b": 7.91, "c": 10.373, "beta": 119.63}, "sites": [["Ba", "2a", 0.012, 0.0001, 0.2397], ["Ba", "2a", 0.2246, 0, 0.9778], ["Ba", "2a", 0.2308, 0.5027, 0.2138], ["Ba", "2a", 0.3265, 0.2509, 0.6705], ["Ba", "2a", 0.3273, 0.7537, 0.6729], ["Cr", "2a", 0.0395, 0.4993, 0.4076], ["Cr", "2a", 0.375, 0.4991, 0.9666], ["Cr", "2a", 0.4087, 0.0017, 0.3727], ["O", "2a", 0.0054, 0.9755, 0.003], ["O", "2a", 0.0926, 0.6727, 0.3497], ["O", "2a", 0.1037, 0.3252, 0.3631], ["O", "2a", 0.1297, 0.5011, 0.5959], ["O", "2a", 0.1492, 0.0006, 0.6703], ["O", "2a", 0.2637, 0.6724, 0.9139], ["O", "2a", 0.2662, 0.325, 0.9065], ["O", "2a", 0.3362, 0.9996, 0.483], ["O", "2a", 0.3519, 0.1689, 0.2649], ["O", "2a", 0.359, 0.8321, 0.2682], ["O", "2a", 0.4093, 0.5059, 0.5309], ["O", "2a", 0.4669, 0.5004, 0.8689], ["O", "2a", 0.4851, 0.5016, 0.1545]], "relaxed_in": "r²SCAN+U (U = 1 eV on Cr)", "starting_structure": "a calculated one from the Alexandria database"}, "ground_state": {"method": "r²SCAN+U", "program": "dft", "energy_above_hull_meV_per_atom": 5, "band_gap_eV": 0.22, "magnetic_order": "ferromagnetic", "kind_of_order_is_decided_in_this_method": false}, "notes_on_the_results": {"notes": ["Both edges belong to the majority spin.", "The remaining notes are on the crystal's structure and ground state.", "The magnetic order is undecided, since the lowest states are too close to rank with confidence."]}, "run_times": {"this_property": ["HSE06 single point with band energies, 3 runs (42 atoms, 12 k-points, spin-polarised): from 2.8 min (bands at 5 k-points) to 6.2 min (bands at 21 k-points) on 32 vCPUs (AMD EPYC), summing to 13 min."]}}